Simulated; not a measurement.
{"subject": "Segregation of Si in place of Co to the coincidence interface of B20 CoSi(001) with TiN(001)", "series": ["Guests in place of Co at the coincidence interface of B20 CoSi(001) with TiN(001), in which the guest changes", "Si in place of Co at the interfaces of CoSi (B20), in which the other material or the faces that meet changes"], "method": "Plane-wave PAW r²SCAN, at a cutoff of 510 eV, with no spin–orbit coupling, zero-point energy or entropy. The periodic cell has 168 sites and one guest for every 0.77 nm² of the interface, 8.8 Å from its images. Its size is fixed, and its second interface, whose atoms are held, is 13.8 Å away across the CoSi. The learned potential PET-MAD proposed forms at the interface from 60 starts. r²SCAN relaxed 7 of those forms, mostly the likeliest to be lowest. The perfect crystal, in a cell of 128 sites, was searched likewise. A guest beside a vacancy wasn't tried, and a large one may lie lower there. Nor was it tried on the sites of the TiN or inside that, where it may lie lower. Relaxations ran to 0.015 eV/Å, looser than the program's default, on 5 k-points with a Gaussian smearing of 0.25 eV. Each energy is a single point on 33 k-points, at a smearing of 0.15 eV, with a search for lower electronic states, extrapolated to no smearing. In those the program solves a few k-points and interpolates to the rest, which isn't its default, and the search's trials take a coarser mesh. The other cells' meshes are about as dense. The other methods are such single points on r²SCAN's lowest structures, scaled to their own volume of CoSi: PBEsol (480 eV, lengths × 1.0007) and RPBE (480 eV, lengths × 1.0174). Neighbours are an element's atoms up to 1.25 times as far as its nearest. A segregation energy is a form's energy less that of the guest's lowest form in the perfect crystal, so a negative one means that the interface binds it. The perfect crystal's lowest form was also relaxed in r²SCAN in a cell of 432 sites. That changes its lowest energy by -0.35 eV in r²SCAN, and the segregation energies count from there. PBEsol and RPBE take r²SCAN's change. Whether the guest would dissolve or precipitate isn't tested.", "known_errors": "In our tests on 6 cases at interfaces, twice the area moved the lowest segregation energy by 0.04 eV on average (8% of the mean size, and at most 0.11 eV), and the change in the work of separation by 0.07 eV on average (8% of the mean size, and at most 0.18 eV). Harder searches on other potentials found a form over 0.05 eV lower, in the bulk or at the interface, in none of 20 random cases, and on the faces in 4 of 20. None of those tests had a compound wire or SiO2. ", "lab_check": "Too few measurements could be compared to pass or fail our segregation energies at interfaces. Against the only one, a loosely measured enthalpy at Al's interface with Al₂O₃, r²SCAN bound the guest too weakly, by 57% of the measured size.", "clean_interface": {"method": "r²SCAN", "surface_cells_of_wire_and_partner": [4, 9], "angle_between_their_shortest_lattice_vectors_deg": 0.0, "wire_strain_percent": 0, "partner_principal_strains_percent": [-2.4, -2.4], "wire_thickness_A": 13.8, "partner_thickness_A": 9.1, "wire_atoms_in_a_full_layer": 16, "wire_atoms_added_at_the_interface": 0, "wires_outer_layers": [{"atoms": 16, "spacing_from_the_partners_first_layer_A": 2.68}], "pairs_across_the_interface": {"Co-N": {"shortest_A": 2.12, "within_2.36_A": {"pairs_per_nm2": 2.6, "mean_A": 2.17}}, "Co-Ti": {"shortest_A": 2.52, "within_3.43_A": {"pairs_per_nm2": 20.8, "mean_A": 2.92}}, "Si-N": {"shortest_A": 2.31}, "Si-Ti": {"shortest_A": 2.54, "within_3.25_A": {"pairs_per_nm2": 14.3, "mean_A": 2.78}}}, "work_of_separation_J_m2": 1.19, "work_of_parting_one_layer_within_the_wire_J_m2": 2.92, "doubts": ["Some of these results are doubtful; see the notes after them."], "found_by": "learned potentials' searches over translations and the number of the wire's formula units, with the lowest forms relaxed in r²SCAN. The orientation and termination were chosen, and the interface was kept sharp.", "notes_on_the_results": {"doubts": ["It has an electronic state 0.11 eV a cell below the one in which it was relaxed."]}}, "doubts": ["Some of these results are doubtful; see the notes after them."], "in_the_perfect_crystal": [{"form": "in place of Co", "r²SCAN": {"site_without_the_guest": {"neighbours": "7 Si at a mean 2.35 Å and 6 Co at a mean 2.70 Å", "Voronoi_volume_A3": 10.5}, "guest_to_neighbours_A": {"Si": [2.43, 2.48, 2.48, 2.48, 2.55, 2.55, 2.55], "Co": [2.52, 2.52, 2.52, 2.6, 2.6, 2.6]}, "guest_Voronoi_volume_A3": 11.2, "largest_move_of_the_host_A": 0.18, "guest_Bader_charge_e": 0.26}}], "at_the_interface": [{"form": "in place of Co, 1.2 Å from the plane", "such_places_per_nm2": 1.3, "r²SCAN": {"site_without_the_guest": {"neighbours": "5 Si at a mean 2.32 Å, 3 Ti at a mean 2.89 Å, 3 Co at a mean 2.68 Å and 3 N at a mean 3.14 Å", "Voronoi_volume_A3": 11.8}, "guest_to_neighbours_A": {"Si": [2.36, 2.49, 2.52, 2.52, 2.79], "Co": [2.41, 2.45, 2.54], "Ti": [2.69, 2.82], "N": [2.91, 3.13, 3.51]}, "guest_Voronoi_volume_A3": 12.9, "largest_move_of_the_host_A": 0.37, "guest_Bader_charge_e": -0.18, "segregation_energy_eV": -1.61}}, {"form": "in place of Co, 1.2 Å from the plane", "such_places_per_nm2": 1.3, "r²SCAN": {"site_without_the_guest": {"neighbours": "5 Si at a mean 2.32 Å, 3 Ti at a mean 2.90 Å, 3 Co at a mean 2.66 Å and 3 N at a mean 3.14 Å", "Voronoi_volume_A3": 11.7}, "guest_to_neighbours_A": {"Si": [2.36, 2.47, 2.47, 2.53, 2.6], "Co": [2.43, 2.47, 2.51], "Ti": [2.66, 3.06], "N": [2.94, 3.19, 3.47]}, "guest_Voronoi_volume_A3": 12.8, "largest_move_of_the_host_A": 0.39, "guest_Bader_charge_e": -0.22, "segregation_energy_eV": -1.61}}, {"form": "in place of Co, 0.7 Å from the plane (the roomiest site)", "such_places_per_nm2": 1.3, "r²SCAN": {"site_without_the_guest": {"neighbours": "6 Si at a mean 2.34 Å and 5 Co at a mean 2.69 Å", "Voronoi_volume_A3": 11.8}, "guest_off_that_site_A": 1.32, "guest_to_neighbours_A": {"N": [1.91], "Si": [2.36, 2.42, 2.67, 2.72], "Co": [2.4, 2.43]}, "guest_Voronoi_volume_A3": 12.6, "largest_move_of_the_host_A": 0.29, "guest_Bader_charge_e": 0.55, "segregation_energy_eV": -1.35}}, {"form": "in place of Co, 0.9 Å from the plane", "such_places_per_nm2": 1.3, "r²SCAN": {"site_without_the_guest": {"neighbours": "1 N at a mean 2.12 Å, 5 Si at a mean 2.39 Å, 3 Ti at a mean 2.82 Å and 3 Co at a mean 2.78 Å", "Voronoi_volume_A3": 11.6}, "guest_off_that_site_A": 0.46, "guest_to_neighbours_A": {"Si": [2.36, 2.44, 2.51, 2.54, 2.63], "Co": [2.44, 2.45, 2.64], "Ti": [2.65, 2.86], "N": [2.73, 3.3]}, "guest_Voronoi_volume_A3": 12.7, "largest_move_of_the_host_A": 0.31, "guest_Bader_charge_e": -0.22, "segregation_energy_eV": -1.34}}, {"form": "in place of Co, 1.0 Å from the plane", "such_places_per_nm2": 1.3, "r²SCAN": {"site_without_the_guest": {"neighbours": "1 N at a mean 2.22 Å, 5 Si at a mean 2.40 Å, 2 Ti at a mean 2.65 Å and 3 Co at a mean 2.72 Å", "Voronoi_volume_A3": 11.7}, "guest_to_neighbours_A": {"Si": [2.35, 2.49, 2.52, 2.54, 2.65], "Co": [2.43, 2.51, 2.64], "Ti": [2.61, 2.81], "N": [2.7, 3.32]}, "guest_Voronoi_volume_A3": 12.7, "largest_move_of_the_host_A": 0.35, "guest_Bader_charge_e": -0.23, "segregation_energy_eV": -1.34}}, {"form": "in place of Co, 1.9 Å from the plane", "such_places_per_nm2": 1.3, "r²SCAN": {"site_without_the_guest": {"neighbours": "6 Si at a mean 2.34 Å, 5 Co at a mean 2.77 Å and 2 Ti at a mean 3.08 Å", "Voronoi_volume_A3": 11.8}, "guest_off_that_site_A": 0.44, "guest_to_neighbours_A": {"Co": [2.37, 2.49, 2.68], "Si": [2.45, 2.46, 2.49, 2.61, 2.74, 2.77], "Ti": [2.78, 2.82], "N": [2.95, 3.5]}, "guest_Voronoi_volume_A3": 12.6, "largest_move_of_the_host_A": 0.47, "guest_Bader_charge_e": -0.01, "segregation_energy_eV": -1.13}}, {"form": "in place of Co, 3.4 Å from the plane (the tightest site)", "such_places_per_nm2": 1.3, "r²SCAN": {"site_without_the_guest": {"neighbours": "7 Si at a mean 2.34 Å and 6 Co at a mean 2.67 Å", "Voronoi_volume_A3": 10.3}, "guest_to_neighbours_A": {"Si": [2.44, 2.44, 2.45, 2.46, 2.53, 2.54, 2.59], "Co": [2.46, 2.51, 2.52, 2.56, 2.59, 2.66]}, "guest_Voronoi_volume_A3": 11.0, "largest_move_of_the_host_A": 0.19, "guest_Bader_charge_e": 0.2, "segregation_energy_eV": -0.19}}], "lowest_form": {"segregation_energy_eV": {"r²SCAN": -1.61, "PBEsol": -1.77, "RPBE": -1.64}, "agreement": "The methods agree on the sign. In r²SCAN, PBEsol and RPBE the interface binds the guest. They span 0.16 eV, or 9% of the largest."}, "cohesion": {"method": "The cell is parted between its two materials by 13 Å of vacuum, with a dipole correction, and relaxed. The change in the work of separation is the guest's energy on the faces less that in its lowest form at the interface (Rice and Wang's measure), so a positive one strengthens it and a negative one embrittles it. This is ideal brittle parting, with no plasticity, and it matters only as far as the guest gathers there. r²SCAN relaxed 3 of the potential's forms on the faces. The two materials stay joined at the cell's second interface.", "lab_check": "This sort missed its lab check, of the sign of a guest's effect on adhesion. With the guest in the lowest form that counted on either face, r²SCAN (in some cases r²SCAN+rVV10) had the right sign in 12 of 13 cases where it lowers a measured adhesion, and in 6 of 11 where it raises one (3 of 11 before we found values on oxides' faces unsound, and stopped counting them). With the guest kept on the wire's face those were 9 of 13 and 9 of 11. Most of the measurements are loose, and a bare face can be far more reactive than a real one.", "doubts": ["Some of these results are doubtful; see the notes after them."], "with_the_guest_on_the_face_of_the_wire": {"form": "in place of Co, in the outermost plane of the face of CoSi", "r²SCAN": {"site_without_the_guest": {"neighbours": "5 Si at a mean 2.30 Å and 3 Co at a mean 2.67 Å"}, "guest_to_neighbours_A": {"Si": [2.36, 2.42, 2.47, 2.59, 2.67], "Co": [2.51, 2.56, 2.72]}, "largest_move_of_the_host_A": 0.21, "guest_Bader_charge_e": -0.11, "change_in_work_function_eV": -0.07, "segregation_energy_eV": -2.05}, "change_in_work_of_separation_eV_per_guest": {"r²SCAN": -0.44, "PBEsol": -0.53, "RPBE": -0.44}, "at_this_coverage": {"r²SCAN": {"J_m2": -0.09, "percent_of_the_clean_work": -7.7}}, "agreement": "The methods agree on the sign. In r²SCAN, PBEsol and RPBE it lowers the work of separation of the interface. They span 0.09 eV, or 17% of the largest."}, "with_the_guest_on_the_face_of_the_other_material": {"form": "1.6 Å beyond the outermost plane of the face of TiN, with one Co site left empty on the other face", "r²SCAN": {"site_without_the_guest": {"neighbours": "5 Si at a mean 2.30 Å and 3 Co at a mean 2.67 Å"}, "guest_to_neighbours_A": {"N": [1.82]}, "largest_move_of_the_host_A": 0.15, "guest_Bader_charge_e": 0.03, "change_in_work_function_eV": 0.9, "segregation_energy_eV": -1.03}, "change_in_work_of_separation_eV_per_guest": {"r²SCAN": 0.58, "PBEsol": 0.84, "RPBE": 0.79}, "at_this_coverage": {"r²SCAN": {"J_m2": 0.12, "percent_of_the_clean_work": 10.2}}, "agreement": "The methods agree on the sign. In r²SCAN, PBEsol and RPBE it raises the work of this parting, which isn't the easiest. They span 0.26 eV, or 31% of the largest."}, "notes_on_the_results": {"doubts": ["In r²SCAN and RPBE, on the faces, the cell without the guest is magnetic, which may be an artefact."]}}, "structure": {"about": "The lowest form at the interface, relaxed in r²SCAN, in Å, from the guest outwards. The interface is normal to z.", "cell": [[8.764, 0.0, 0.0], [0.0, 8.764, 0.0], [0.374, -0.217, 22.942]], "atoms": "Si 0.00 0.00 0.00; Si 2.24 0.27 -0.68; Co 1.15 -1.96 -0.81; Co -0.99 -1.00 -2.00; Si -1.12 -2.22 -0.03; Si -0.15 1.15 -2.24; Si -2.42 0.20 -0.67; Co 1.03 2.21 -0.70; Ti 0.30 0.91 2.52; Si -1.03 2.57 0.33; Ti 0.29 -1.96 2.01; N -1.22 -0.48 2.60; N 1.75 -0.52 2.55; Si 1.23 -1.10 -2.93; Ti -2.67 0.97 2.00; N -1.16 2.39 2.29; Co 2.11 1.14 -2.94; Si 3.31 -2.02 -0.10; Co -3.21 -2.03 -0.83; Co -2.32 1.11 -2.95; N 1.70 2.42 2.58; Si -0.12 -3.32 -2.15; Co -3.15 2.36 -0.63; Co -1.02 3.29 -2.07; Ti -2.59 -1.93 2.44; Co 3.40 -1.05 -2.11; Ti 3.21 1.00 2.46; Co -0.07 -4.21 -0.02; Si 3.47 2.40 0.18; Co -0.11 0.20 -4.27; Co 4.30 0.06 0.29; N -1.18 -3.39 2.60; Si -3.15 -1.12 -2.93; Si 1.23 3.28 -2.84; Ti 3.21 -1.98 2.50; N 1.75 -3.41 2.53; Ti 0.32 3.92 2.42; Si 2.08 -4.19 -0.50; N 0.29 0.94 4.60; N -4.09 -0.47 2.37; Ti -1.18 -0.52 4.60; Si -0.98 -1.94 -4.29; Si -2.36 -4.20 -0.62; Si 4.27 1.10 -2.07; Co 2.11 -3.27 -2.94; Co -2.28 -3.27 -2.96; Ti 1.74 -0.54 4.63; N 0.29 -1.97 4.63; Si -1.00 2.46 -4.30; Co 3.38 3.30 -1.96; Ti -2.66 3.87 2.40; N -4.02 2.38 2.63; Ti -1.18 2.40 4.65; Si -3.16 3.25 -2.87; N -2.61 0.95 4.68; Si 2.04 0.27 -5.10; Ti 1.77 2.41 4.64; Ti 3.19 3.81 2.45; N -2.64 -1.98 4.56; Co 1.16 -1.98 -5.14; Si -2.36 0.27 -5.11; N 3.22 0.94 4.61; Co 1.16 2.40 -5.13; Si 4.24 -3.34 -2.08; Si 3.40 -1.94 -4.30; Ti -1.15 -3.41 4.59; N -4.10 -3.47 2.33; Co 4.27 -4.07 0.30; N 3.23 -1.97 4.57; Co -0.11 -4.18 -4.25; Si 3.40 2.45 -4.27; Ti 1.74 -3.42 4.59; N 0.28 3.87 4.58; Co 4.27 0.22 -4.24; Ti -4.07 -0.49 4.62; Co -3.22 -1.98 -5.14; N -2.61 3.87 4.55; Co -3.23 2.41 -5.14; Si -0.17 1.09 -6.49; Co -1.04 -1.05 -6.42; Ti -4.05 2.39 4.62; Ti 0.29 0.93 6.74; N 3.23 3.87 4.58; Si 2.03 -4.13 -5.09; N -1.16 -0.53 6.83; Si -2.36 -4.13 -5.10; Ti -4.07 -3.45 4.54; N 1.78 -0.53 6.77; Ti 0.32 -1.99 6.80; Si -0.17 -3.29 -6.47; N -1.16 2.41 6.80; Co 3.34 -1.05 -6.42; Co -1.04 3.32 -6.43; Co 4.27 -4.19 -4.22; Ti -2.61 0.93 6.85; N 1.78 2.40 6.77; Si 1.18 -1.09 -7.29; Ti -2.63 -1.99 6.77; Ti 3.24 0.94 6.77; N -1.16 -3.45 6.78; Co 2.05 1.14 -7.34; Ti 3.26 -2.01 6.74; Co -2.32 1.15 -7.33; Ti 0.32 3.87 6.75; Si 4.20 1.09 -6.47; N 1.78 -3.44 6.78; N -4.07 -0.52 6.80; Co 3.34 3.32 -6.42; Si -3.19 -1.08 -7.27; Si 1.19 3.28 -7.29; Ti -2.64 3.87 6.79; Co 2.06 -3.25 -7.31; N -4.07 2.40 6.83; Co -2.32 -3.25 -7.31; Si 4.21 -3.30 -6.46; Ti 3.26 3.89 6.77; N -4.06 -3.44 6.68; Si -3.19 3.28 -7.29; Co -0.15 0.23 -8.63; N 0.32 0.93 8.82; Si -1.02 -1.92 -8.69; Ti 1.78 -0.52 8.84; Ti -1.11 -0.54 8.99; N 0.31 -2.02 8.85; Si -1.01 2.45 -8.70; Ti -1.10 2.40 8.92; Ti 1.77 2.39 8.83; N -2.58 0.93 8.98; N -2.62 -2.00 8.82; Si 3.35 -1.91 -8.65; Co -0.13 -4.16 -8.60; N 3.29 -2.01 8.79; Co 4.24 0.24 -8.61; Si 3.37 2.46 -8.67; Ti -1.14 -3.45 8.93; N 3.20 0.94 9.06; N 0.32 3.88 8.84; Si 1.97 0.30 -9.51; Co 1.10 -1.94 -9.49; Si -2.40 0.30 -9.50; Ti 1.82 -3.45 9.08; Ti -4.07 -0.55 8.99; Co 1.12 2.40 -9.55; N -2.63 3.87 8.84; N 3.28 3.88 8.79; Co -3.25 -1.92 -9.44; Ti -4.08 2.40 9.01; Co -3.24 2.40 -9.55; Si 2.00 -4.11 -9.44; Co -4.51 -4.16 -8.59; Si -2.36 -4.11 -9.44; Ti -4.06 -3.44 9.47; Co -1.11 -0.95 -10.83; Si -0.25 1.15 -11.06; Co -2.22 0.97 10.95; Co 3.31 -1.00 -10.75; Co -1.07 3.33 -10.82; Co 2.45 0.98 11.08; Si -0.20 -3.25 -11.02; Si 1.51 -1.24 11.35; Si 4.14 1.14 -10.90; Co 3.34 3.36 -10.77; Si -2.90 -1.32 11.34; Si 1.54 3.20 11.34; Si 4.19 -3.24 -10.83; Co -2.00 -3.39 11.44; Co 2.41 -3.38 11.39; Si -2.86 3.26 11.33"}, "notes_on_the_results": {"doubts": ["r²SCAN gives CoSi moments here that are probably that functional's error, and which have moved its values at such interfaces by up to about 30%. So the other methods are the better guide.", "In r²SCAN, at the interface, the cell without the guest is magnetic, which may be an artefact."]}, "run_times": ["relaxations with the learned potential PET-MAD, which propose the guest's sites, 3 runs (128 to 168 atoms): 85 to 500 s each on 16 vCPUs (AMD EPYC).", "r²SCAN relaxation, 13 runs (128 to 168 atoms): 76 to 950 s each on 8 vCPUs (AMD EPYC).", "r²SCAN single point, with a search for lower electronic states, in the DFT code, 13 runs (128 to 168 atoms): 32 to 168 s each on one H200.", "PBEsol stresses of the perfect crystal, for its lattice, in the DFT code (8 atoms): 11 s on 16 vCPUs (AMD EPYC).", "PBEsol single point, with a search for lower electronic states, in the DFT code, 7 runs (128 to 168 atoms): 19 to 31 s each on one H200.", "RPBE stresses of the perfect crystal, for its lattice, in the DFT code (8 atoms): 11 s on 16 vCPUs (AMD EPYC).", "RPBE single point, with a search for lower electronic states, in the DFT code, 6 runs (128 to 168 atoms): 20 to 38 s each on one H200.", "RPBE single point, with a search for lower electronic states, in the DFT code (128 atoms): 24 s on one H100.", "r²SCAN single point, with a search for lower electronic states, in the DFT code (168 atoms): 9,244 s on 16 vCPUs (Intel Xeon).", "r²SCAN relaxation, 5 runs (168 atoms): 33 to 44 s each on one H200.", "r²SCAN single point, with a search for lower electronic states, in the DFT code, 3 runs (128 to 432 atoms): 41 to 196 s each on one H100.", "r²SCAN relaxation (432 atoms): 21 s on one H100."]}